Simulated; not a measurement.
{"subject": "A step of wet etching: the Si–O bond of Si(OSi(OH)₃)F₂–OSi(OH)₃, attacked in water by H₃PO₄, with 3 further water molecules", "context": "The cluster is a free molecule that stands for one site of SiO₂, with no lattice to hold it. The etchant is met in hot phosphoric acid. Clusters and etchants are crossed systematically, so this needn't be a workable etch, and one step's rate isn't a film's etch rate.", "cluster_smiles": "O[Si](O)(O)O[Si:1](F)(F)[O:2][Si](O)(O)O", "etchant_smiles": "[OH:3]P(O)(O)=O", "numbered_atoms": "1 is the centre, 2 leaves it, and 3 or an atom like it attacks. Protons on N, O, S and halogens are free to move, so the names are of the starting forms.", "total_charge": 0, "method": {"search": "A learned potential (OrbMol-v2), with a correction for the solvent that we fitted to DFT, searched at random for the complexes, intermediates and saddles, with protons passing directly or by way of the other molecules. It kept only paths on which the named etchant breaks the named bond, though a water may bind the centre too, and which leave the cluster's other bonds whole. So an attack by another of the molecules, on another bond or on a capping group may be faster. Most of that search ran on a quicker network that we taught to copy the potential, which then refined the lowest. All structures are closed shells, so no path by way of radicals, or of the solid's own electrons and holes, was searched.", "structures_and_vibrations": "B3LYP-D4 in PySCF, in a C-PCM continuum of water with SMD's radii (but at least 2 Å for metals), then converged the lowest candidates, followed each saddle downhill to both its ends by relaxations in short steps, and gave the vibrations, by differences of its forces. Its basis is def2-SVP on H to F, and def2-TZVP on heavier atoms without the main groups' f functions, with diffuse functions on N, chalcogens and halogens. Every structure, vibration and energy here is from DFT or beyond. ", "energies": "Final energies are single points by PySCF, in the def2-TZVPD basis with density fitting, in SMD's continuum of water at 25 °C, with SMD18's radii for Br and I and at least 2 Å for each metal. Elements past Kr have def2's scalar-relativistic core potentials, and there is no other relativity, no spin–orbit coupling and no counterpoise correction. The second continuum is C-PCM, with 1.2 times the van der Waals radii (1.32 Å for H, and at least 2.4 Å for metals) and no surface tensions. The values in a vacuum are on the same structures. There most ions with two or more negative charges don't bind their last electrons, which only the basis holds in. CCSD(T) is a composite estimate of its basis limit in a vacuum, with ωB97M-V's solvation energy added: Hartree–Fock in quadruple zeta, MP2's correlation extrapolated from triple and quadruple zeta (both by PySCF), and Psi4's DLPNO-CCSD(T) less its local MP2 in triple zeta, with its normal cut-offs, but for a tight one on pairs and looser ones on triples. The bases are jun-cc-pV(n+d)Z for H, B to F and Al to Cl, cc-pwCVnZ for the d block, and aug-cc-pwCVnZ less its highest diffuse shell for the heavier p block, with core potentials from Cu on. The d block's outer cores and the heavier p block's d shells are correlated, and other cores are frozen. On 14 small reactions of ours, the local approximation was 0.014 eV (0.6% of their mean size) from canonical CCSD(T) on average, and at most 0.04 eV (3%), and bound every complex a little too weakly.", "charges_and_bond_orders": "Charges, Wiberg's bond orders (both in intrinsic atomic orbitals) and frontier levels are ωB97M-V's in SMD. Atoms are numbered by their lines in that point's own structure, and angles are in degrees.", "free_energies": "A free energy adds to each method's energy the zero-point and thermal terms of a rigid rotor and harmonic oscillator, with Grimme's free-rotor entropy for soft modes, at 1 mol/L. Each state is the lowest arrangement that was found for it, with no symmetry number or entropy of conformers, so values are for one bond. Changes of conformer and of hydrogen bonds, the moves of protons away from an intermediate's centre or within the reactants' and products' complexes, and a metal's uptake of water are all taken to be fast.", "barriers_and_rates": "The barrier is the largest rise in free energy along the path, from the separate reactants, their complex, or any intermediate that is reached before that rise's top. B3LYP-D4, with estimated thermal terms, judges which minima off the path are so reached. But where such a minimum seemed deep enough to raise the barrier, and its way in lay within about 30 kJ/mol of that top, ωB97M-V at 25 °C settles it for all methods. Every method's barrier is along the path that is lowest by ωB97M-V, which needn't be its own lowest. Rates are Eyring's, with no tunnelling or recrossing. The continuum is that of pure water at 25 °C at every temperature, which is a rough stand-in for a hot or concentrated bath, and its own entropy is counted in the energy. Bringing molecules together costs a gas's entropy here, so a barrier from the separate reactants probably grows too fast with temperature, by roughly 15 kJ/mol in 100 K, and these rates give no reliable activation energy."}, "known_errors": "These calculations missed their check against measurements, in every method. On 31 measured rates of molecules in water, ωB97M-V's barriers are 13 kJ/mol (17%) off on average, which is over a hundredfold in rate. It orders 49 of 53 clearly different pairs of molecules' rates rightly, but its differences are about as far off as the measured ones are large. Against 19 etch rates of Si, Ge and their compounds, each taken as one site's barrier, it's 27 kJ/mol (30%) off, and orders only 16 of 21 clear pairs rightly, so it doesn't predict selectivities. Its 22 activation energies are 30 kJ/mol (51%) too low on average. No molecule tested an oxidation, fluoride's attack on Si, or any bond of Si or Ge but Si–O, and nothing tested HfO₂, ZrO₂, a low-k film or any III–V compound but AlN. For Si–O bonds, ωB97M-V's barriers are 13 kJ/mol (19%) too high on average for four methylsiloxanes with H₃O⁺ and OH⁻, but 30 (30%) too low against six etch rates of silica. In our own tests, three new searches in place of the one, with an earlier and less thorough way of following them up, moved 102 barriers by 4 kJ/mol (6%) on average, 13 of them by over 10, and by at most 26. Converging and vibrating the structures again in a triple-zeta basis on every atom moved 21 smaller cases' barriers by 1.2 kJ/mol (1.4%) on average, and by at most 4. The forces leave out the grid's response. Adding it, on a finer grid, moved 34 structures' free energies by 0.3 kJ/mol on average (0.4% of a typical barrier), and by at most 3.", "separate_reactants": {"about": "The zero of every level is the cluster alone at 1 mol/L, and the etchant together with its waters at 1 mol/L, each in the continuum.", "cluster": {"centre": "Si6", "centre's_charge": 2.1, "centre's_neighbours": [{"atoms": "Si6–O9", "group": "O(Si), which leaves", "length_ang": 1.601, "bond_order": 0.76, "charge": -1.02, "hydrogen_bonds_accepted": 0}, {"atoms": "Si6–O5", "group": "O(Si)", "length_ang": 1.601, "bond_order": 0.76, "charge": -1.02, "hydrogen_bonds_accepted": 0, "angle_from_the_leaving_atom": 112}, {"atoms": "Si6–F7", "group": "F", "length_ang": 1.59, "bond_order": 0.66, "charge": -0.57, "hydrogen_bonds_accepted": 0, "angle_from_the_leaving_atom": 110}, {"atoms": "Si6–F8", "group": "F", "length_ang": 1.59, "bond_order": 0.66, "charge": -0.57, "hydrogen_bonds_accepted": 0, "angle_from_the_leaving_atom": 110}], "highest_filled_eV": -11.694, "lowest_empty_eV": 0.412}, "etchant_with_its_waters": {"molecules": "H₃PO₄ + 3 H₂O", "highest_filled_eV": -11.023, "imaginary_modes_counted_as_real_per_cm": ["14i"]}}, "mechanism": "associative: the centre takes a new group, and the bond breaks afterwards", "lowest_path_found": [{"point": "the reactants' complex", "molecules": "Si₃H₆O₈F₂ + H₃PO₄ + 3 H₂O", "free_energy_at_25_C_kJ_per_mol": {"PBE0-D3(BJ)": 11.6, "r²SCAN-D4": 5.1, "LC-ωPBE-D3(BJ)": 13.0, "ωB97M-V in C-PCM": 7.6}, "energy_without_thermal_terms_by_ωB97M-V_kJ_per_mol": -58.1, "centre": "Si6", "centre's_charge": 2.07, "centre's_neighbours": [{"atoms": "Si6–O9", "group": "O(Si), which leaves", "length_ang": 1.598, "bond_order": 0.75, "charge": -1.02, "hydrogen_bonds_accepted": 0}, {"atoms": "Si6–O5", "group": "O(Si)", "length_ang": 1.599, "bond_order": 0.75, "charge": -1.01, "hydrogen_bonds_accepted": 0, "angle_from_the_leaving_atom": 117}, {"atoms": "Si6–F7", "group": "F", "length_ang": 1.604, "bond_order": 0.63, "charge": -0.58, "hydrogen_bonds_accepted": 0, "angle_from_the_leaving_atom": 105}, {"atoms": "Si6–F8", "group": "F", "length_ang": 1.594, "bond_order": 0.65, "charge": -0.57, "hydrogen_bonds_accepted": 0, "angle_from_the_leaving_atom": 113}], "imaginary_modes_counted_as_real_per_cm": ["12i"]}, {"point": "saddle 1", "what": "Between the two ends of its descents, Si6–O18 forms.", "unstable_mode_per_cm": "138i", "that_mode_mostly_changes": ["Si6–O18"], "free_energy_at_25_C_kJ_per_mol": {"ωB97M-V": 16.3, "PBE0-D3(BJ)": 17.9, "r²SCAN-D4": 12.7, "LC-ωPBE-D3(BJ)": 18.1, "ωB97M-V in C-PCM": 14.4}, "energy_without_thermal_terms_by_ωB97M-V_kJ_per_mol": -56.2, "centre": "Si6", "centre's_charge": 2.03, "centre's_neighbours": [{"atoms": "Si6–O9", "group": "O(Si), which leaves", "length_ang": 1.616, "bond_order": 0.73, "charge": -1.02, "hydrogen_bonds_accepted": 0}, {"atoms": "Si6–O5", "group": "O(Si)", "length_ang": 1.618, "bond_order": 0.73, "charge": -1.01, "hydrogen_bonds_accepted": 0, "angle_from_the_leaving_atom": 119}, {"atoms": "Si6–F7", "group": "F", "length_ang": 1.631, "bond_order": 0.59, "charge": -0.61, "hydrogen_bonds_accepted": 0, "angle_from_the_leaving_atom": 99}, {"atoms": "Si6–F8", "group": "F", "length_ang": 1.605, "bond_order": 0.63, "charge": -0.57, "hydrogen_bonds_accepted": 0, "angle_from_the_leaving_atom": 118}, {"atoms": "Si6–O18", "group": "O(P)", "length_ang": 2.264, "bond_order": 0.21, "charge": -1.0, "hydrogen_bonds_accepted": 0, "angle_from_the_leaving_atom": 81}]}, {"point": "intermediate 1", "what": "an adduct", "molecules": "Si₃H₉PO₁₂F₂ + 3 H₂O", "free_energy_at_25_C_kJ_per_mol": {"ωB97M-V": 8.9, "PBE0-D3(BJ)": 7.5, "r²SCAN-D4": 3.4, "LC-ωPBE-D3(BJ)": 6.4, "ωB97M-V in C-PCM": 9.2}, "energy_without_thermal_terms_by_ωB97M-V_kJ_per_mol": -61.1, "centre": "Si6", "centre's_charge": 1.99, "centre's_neighbours": [{"atoms": "Si6–O9", "group": "O(Si), which leaves", "length_ang": 1.646, "bond_order": 0.68, "charge": -1.02, "hydrogen_bonds_accepted": 0}, {"atoms": "Si6–O5", "group": "O(Si)", "length_ang": 1.649, "bond_order": 0.68, "charge": -1.02, "hydrogen_bonds_accepted": 0, "angle_from_the_leaving_atom": 119}, {"atoms": "Si6–F7", "group": "F", "length_ang": 1.67, "bond_order": 0.54, "charge": -0.63, "hydrogen_bonds_accepted": 0, "angle_from_the_leaving_atom": 93}, {"atoms": "Si6–F8", "group": "F", "length_ang": 1.63, "bond_order": 0.61, "charge": -0.59, "hydrogen_bonds_accepted": 0, "angle_from_the_leaving_atom": 121}, {"atoms": "Si6–O18", "group": "O(P)", "length_ang": 1.892, "bond_order": 0.4, "charge": -0.97, "hydrogen_bonds_accepted": 0, "angle_from_the_leaving_atom": 87}]}, {"point": "saddle 2", "what": "Between the two ends of its descents, Si6–O9 breaks, H28 moves from O14 to O9 and H30 moves from O20 to O17.", "unstable_mode_per_cm": "610i", "that_mode_mostly_changes": ["O14–H28", "O9–H28"], "free_energy_at_25_C_kJ_per_mol": {"ωB97M-V": 51.4, "PBE0-D3(BJ)": 41.7, "r²SCAN-D4": 35.4, "LC-ωPBE-D3(BJ)": 43.4, "ωB97M-V in C-PCM": 49.7}, "energy_without_thermal_terms_by_ωB97M-V_kJ_per_mol": -11.4, "centre": "Si6", "centre's_charge": 2.0, "centre's_neighbours": [{"atoms": "Si6–O9", "group": "OH(Si), which leaves", "length_ang": 1.905, "bond_order": 0.4, "charge": -0.91, "hydrogen_bonds_accepted": 0}, {"atoms": "Si6–O5", "group": "O(Si)", "length_ang": 1.629, "bond_order": 0.71, "charge": -1.02, "hydrogen_bonds_accepted": 0, "angle_from_the_leaving_atom": 91}, {"atoms": "Si6–F7", "group": "F", "length_ang": 1.63, "bond_order": 0.6, "charge": -0.57, "hydrogen_bonds_accepted": 0, "angle_from_the_leaving_atom": 85}, {"atoms": "Si6–F8", "group": "F", "length_ang": 1.658, "bond_order": 0.56, "charge": -0.62, "hydrogen_bonds_accepted": 0, "angle_from_the_leaving_atom": 174}, {"atoms": "Si6–O16", "group": "O(P)", "length_ang": 1.676, "bond_order": 0.64, "charge": -0.97, "hydrogen_bonds_accepted": 0, "angle_from_the_leaving_atom": 88}], "other_changing_bonds": [{"atoms": "O9–H28", "length_ang": 1.173, "bond_order": 0.44}, {"atoms": "O14–H28", "length_ang": 1.24, "bond_order": 0.38}, {"atoms": "O17–H30", "length_ang": 1.058, "bond_order": 0.6}, {"atoms": "O20–H30", "length_ang": 1.451, "bond_order": 0.23}]}, {"point": "the products' complex", "molecules": "Si₂H₅PO₈F₂ + SiH₄O₄ + 3 H₂O", "free_energy_at_25_C_kJ_per_mol": {"ωB97M-V": 32.2, "PBE0-D3(BJ)": 22.3, "r²SCAN-D4": 19.8, "LC-ωPBE-D3(BJ)": 29.2, "ωB97M-V in C-PCM": 37.2}, "energy_without_thermal_terms_by_ωB97M-V_kJ_per_mol": -39.6, "centre": "Si6", "centre's_charge": 2.09, "centre's_neighbours": [{"atoms": "Si6–O9", "group": "OH(Si), which leaves", "length_ang": 4.752, "bond_order": 0, "charge": -0.89, "hydrogen_bonds_accepted": 1}, {"atoms": "Si6–O5", "group": "O(Si)", "length_ang": 1.588, "bond_order": 0.78, "charge": -1.02, "hydrogen_bonds_accepted": 0}, {"atoms": "Si6–F7", "group": "F", "length_ang": 1.591, "bond_order": 0.65, "charge": -0.57, "hydrogen_bonds_accepted": 0}, {"atoms": "Si6–F8", "group": "F", "length_ang": 1.584, "bond_order": 0.66, "charge": -0.56, "hydrogen_bonds_accepted": 0}, {"atoms": "Si6–O16", "group": "O(P)", "length_ang": 1.613, "bond_order": 0.71, "charge": -0.97, "hydrogen_bonds_accepted": 0}]}], "barrier": {"at_25_C_kJ_per_mol": {"ωB97M-V": 51.4, "PBE0-D3(BJ)": 41.7, "r²SCAN-D4": 35.4, "LC-ωPBE-D3(BJ)": 43.4, "ωB97M-V in C-PCM": 49.7}, "range_over_the_methods_kJ_per_mol": 16.0, "that_range_as_percent_of_ωB97M-V's_barrier": 31, "by_ωB97M-V_it_runs": "from the separate reactants to saddle 2", "its_parts_by_ωB97M-V_kJ_per_mol": {"energy_in_a_vacuum": -108.2, "the_continuum": 96.7, "zero_point_energy": -2.6, "thermal_enthalpy": -4.6, "minus_T_times_entropy": 69.9}, "the_same_rise_by_the_structures'_B3LYP-D4_kJ_per_mol": 38.9}, "rates": [{"celsius": 25, "barrier_by_ωB97M-V_kJ_per_mol": 51.4, "log10_of_the_rate_per_second_with_1_mol_per_L_of_etchant": {"ωB97M-V": 3.8, "PBE0-D3(BJ)": 5.5, "r²SCAN-D4": 6.6, "LC-ωPBE-D3(BJ)": 5.2, "ωB97M-V in C-PCM": 4.1}, "log10_of_the_dilute_rate_constant_from_the_separate_reactants_by_ωB97M-V_L_per_mol_s": 3.8}, {"celsius": 80, "barrier_by_ωB97M-V_kJ_per_mol": 64.1, "log10_of_the_rate_per_second_with_1_mol_per_L_of_etchant": {"ωB97M-V": 3.4, "PBE0-D3(BJ)": 4.8, "r²SCAN-D4": 5.7, "LC-ωPBE-D3(BJ)": 4.6, "ωB97M-V in C-PCM": 3.6}}, {"celsius": 160, "barrier_by_ωB97M-V_kJ_per_mol": 82.6, "log10_of_the_rate_per_second_with_1_mol_per_L_of_etchant": {"ωB97M-V": 3.0, "PBE0-D3(BJ)": 4.2, "r²SCAN-D4": 4.9, "LC-ωPBE-D3(BJ)": 3.9, "ωB97M-V in C-PCM": 3.2}}], "another_path": {"mechanism": "associative: the centre takes a new group, and the bond breaks afterwards", "points": ["the reactants' complex", "saddle 1", "intermediate 1", {"point": "saddle 3", "what": "Between the two ends of its descents, H35 moves from O21 to O9.", "unstable_mode_per_cm": "441i", "that_mode_mostly_changes": ["O21–H35", "O9–H35"], "free_energy_at_25_C_kJ_per_mol": {"ωB97M-V": 54.1, "PBE0-D3(BJ)": 48.4, "r²SCAN-D4": 41.5, "LC-ωPBE-D3(BJ)": 49.9, "ωB97M-V in C-PCM": 54.8}, "energy_without_thermal_terms_by_ωB97M-V_kJ_per_mol": -18.5, "centre": "Si6", "centre's_charge": 2.0, "centre's_neighbours": [{"atoms": "Si6–O9", "group": "OH(Si), which leaves", "length_ang": 1.884, "bond_order": 0.42, "charge": -0.9, "hydrogen_bonds_accepted": 0}, {"atoms": "Si6–O5", "group": "O(Si)", "length_ang": 1.627, "bond_order": 0.69, "charge": -1.02, "hydrogen_bonds_accepted": 0, "angle_from_the_leaving_atom": 89}, {"atoms": "Si6–F7", "group": "F", "length_ang": 1.685, "bond_order": 0.53, "charge": -0.6, "hydrogen_bonds_accepted": 1, "angle_from_the_leaving_atom": 174}, {"atoms": "Si6–F8", "group": "F", "length_ang": 1.62, "bond_order": 0.63, "charge": -0.58, "hydrogen_bonds_accepted": 0, "angle_from_the_leaving_atom": 85}, {"atoms": "Si6–O16", "group": "O(P)", "length_ang": 1.661, "bond_order": 0.64, "charge": -0.97, "hydrogen_bonds_accepted": 0, "angle_from_the_leaving_atom": 90}], "other_changing_bonds": [{"atoms": "O9–H35", "length_ang": 1.165, "bond_order": 0.46}, {"atoms": "O21–H35", "length_ang": 1.265, "bond_order": 0.37}]}, {"point": "intermediate 2", "what": "an adduct", "molecules": "Si₃H₉PO₁₂F₂ + 3 H₂O", "free_energy_at_25_C_kJ_per_mol": {"ωB97M-V": 48.0, "PBE0-D3(BJ)": 43.2, "r²SCAN-D4": 38.8, "LC-ωPBE-D3(BJ)": 43.7, "ωB97M-V in C-PCM": 47.0}, "energy_without_thermal_terms_by_ωB97M-V_kJ_per_mol": -24.7, "centre": "Si6", "centre's_charge": 2.01, "centre's_neighbours": [{"atoms": "Si6–O9", "group": "OH(Si), which leaves", "length_ang": 1.952, "bond_order": 0.36, "charge": -0.87, "hydrogen_bonds_accepted": 0}, {"atoms": "Si6–O5", "group": "O(Si)", "length_ang": 1.626, "bond_order": 0.7, "charge": -1.02, "hydrogen_bonds_accepted": 0, "angle_from_the_leaving_atom": 85}, {"atoms": "Si6–F7", "group": "F", "length_ang": 1.615, "bond_order": 0.63, "charge": -0.58, "hydrogen_bonds_accepted": 0, "angle_from_the_leaving_atom": 84}, {"atoms": "Si6–F8", "group": "F", "length_ang": 1.658, "bond_order": 0.56, "charge": -0.62, "hydrogen_bonds_accepted": 0, "angle_from_the_leaving_atom": 177}, {"atoms": "Si6–O16", "group": "O(P)", "length_ang": 1.654, "bond_order": 0.65, "charge": -0.97, "hydrogen_bonds_accepted": 0, "angle_from_the_leaving_atom": 89}]}, {"point": "saddle 4", "what": "Between the two ends of its descents, Si6–O9 breaks.", "unstable_mode_per_cm": "106i", "that_mode_mostly_changes": ["Si6–O9"], "free_energy_at_25_C_kJ_per_mol": {"ωB97M-V": 49.5, "PBE0-D3(BJ)": 46.0, "r²SCAN-D4": 42.1, "LC-ωPBE-D3(BJ)": 48.1, "ωB97M-V in C-PCM": 47.6}, "energy_without_thermal_terms_by_ωB97M-V_kJ_per_mol": -23.0, "centre": "Si6", "centre's_charge": 2.03, "centre's_neighbours": [{"atoms": "Si6–O9", "group": "OH(Si), which leaves", "length_ang": 2.246, "bond_order": 0.21, "charge": -0.88, "hydrogen_bonds_accepted": 0}, {"atoms": "Si6–O5", "group": "O(Si)", "length_ang": 1.607, "bond_order": 0.73, "charge": -1.02, "hydrogen_bonds_accepted": 0, "angle_from_the_leaving_atom": 81}, {"atoms": "Si6–F7", "group": "F", "length_ang": 1.598, "bond_order": 0.65, "charge": -0.57, "hydrogen_bonds_accepted": 0, "angle_from_the_leaving_atom": 80}, {"atoms": "Si6–F8", "group": "F", "length_ang": 1.631, "bond_order": 0.59, "charge": -0.6, "hydrogen_bonds_accepted": 0, "angle_from_the_leaving_atom": 176}, {"atoms": "Si6–O16", "group": "O(P)", "length_ang": 1.63, "bond_order": 0.69, "charge": -0.97, "hydrogen_bonds_accepted": 0, "angle_from_the_leaving_atom": 84}]}, "the products' complex"], "barrier_at_25_C_kJ_per_mol": {"ωB97M-V": 54.1, "PBE0-D3(BJ)": 48.4, "r²SCAN-D4": 42.1, "LC-ωPBE-D3(BJ)": 49.9, "ωB97M-V in C-PCM": 54.8}}, "net_reaction": {"about": "That bond's reaction with the neutral reagent, between separate molecules in the continuum with no explicit water, each at 1 mol/L but for water, which is pure. Against eight measured equilibria, ωB97M-V's net reactions are 28 kJ/mol (109%) too favourable for the four in which HF replaces a borate's OH, and 6 (47%) off on average for the rest.", "smiles": "O=P(O)(O)O + O[Si](O)(O)O[Si](F)(F)O[Si](O)(O)O >> O=P(O)(O)O[Si](F)(F)O[Si](O)(O)O + O[Si](O)(O)O", "free_energy_at_25_C_kJ_per_mol": {"ωB97M-V": 15.6, "PBE0-D3(BJ)": 14.0, "r²SCAN-D4": 15.4, "LC-ωPBE-D3(BJ)": 13.5, "CCSD(T)": 14.3, "ωB97M-V in C-PCM": 18.0}, "energy_without_thermal_terms_by_ωB97M-V_kJ_per_mol": 21.2}, "starts_in_the_search": 10660, "series": ["SiF–OSi(OH)₃, with F or OSi(OH)₃ on the centre, in which what changes is the number of OSi(OH)₃ groups on the centre", "Si(OSi(OH)₃)F₂–OSi(OH)₃ with each etchant"], "structures_ang": {"the separate cluster": ["O 1.713 0.472 -1.101", "Si 1.113 -1.050 -1.249", "O 2.067 -2.066 -2.074", "O -0.314 -1.092 -2.022", "O 0.940 -1.526 0.313", "Si 0.172 -1.284 1.698", "F -0.730 -2.546 2.050", "F 1.230 -1.191 2.881", "O -0.737 0.033 1.668", "Si -1.156 1.377 0.821", "O -2.109 2.353 1.693", "O 0.155 2.267 0.473", "O -1.874 0.751 -0.518", "H 1.961 0.957 -1.905", "H 2.995 -2.182 -1.819", "H -1.013 -0.510 -1.654", "H -2.981 2.052 1.988", "H 0.835 1.824 -0.079", "H -2.266 1.359 -1.166"], "the reactants' complex": ["O -0.518 2.036 0.797", "Si -1.420 0.949 1.611", "O -0.553 0.006 2.623", "O -2.497 1.744 2.546", "O -2.199 -0.060 0.592", "Si -2.293 -0.932 -0.746", "F -3.857 -1.223 -0.952", "F -1.706 -2.403 -0.569", "O -1.815 -0.225 -2.097", "Si -0.745 0.705 -2.912", "O -1.510 1.511 -4.110", "O -0.228 1.889 -1.894", "O 0.429 -0.206 -3.554", "O 2.039 -2.561 -0.519", "P 1.453 -1.333 0.259", "O 2.735 -0.513 0.645", "O 0.882 -1.978 1.590", "O 0.432 -0.549 -0.471", "O 0.775 -2.829 -2.801", "O 2.196 1.788 1.687", "O 1.285 1.082 4.245", "H -0.377 1.924 -0.177", "H 0.066 0.422 3.282", "H -2.988 2.488 2.165", "H -1.686 1.052 -4.945", "H -0.143 2.789 -2.244", "H 0.571 -1.129 -3.234", "H 1.580 -2.731 -1.400", "H 1.013 1.767 4.877", "H 0.302 -1.324 2.076", "H -0.091 -3.251 -2.670", "H 1.217 -3.355 -3.488", "H 2.543 0.403 1.065", "H 1.312 2.002 1.320", "H 1.781 0.432 4.767", "H 2.015 1.615 2.637"], "saddle 1": ["O -0.579 2.047 0.854", "Si -1.461 0.944 1.672", "O -0.557 0.050 2.702", "O -2.563 1.715 2.598", "O -2.202 -0.099 0.663", "Si -2.086 -0.978 -0.690", "F -3.668 -1.292 -0.936", "F -1.629 -2.508 -0.532", "O -1.753 -0.229 -2.084", "Si -0.681 0.720 -2.864", "O -1.426 1.536 -4.069", "O -0.202 1.890 -1.810", "O 0.536 -0.150 -3.488", "O 1.747 -2.675 -0.475", "P 1.252 -1.401 0.274", "O 2.526 -0.514 0.441", "O 0.831 -1.951 1.690", "O 0.138 -0.667 -0.395", "O 0.823 -2.813 -2.899", "O 2.149 1.751 1.562", "O 1.373 1.164 4.190", "H -0.444 1.951 -0.124", "H 0.088 0.494 3.317", "H -3.084 2.432 2.206", "H -1.546 1.098 -4.925", "H 0.046 2.759 -2.159", "H 0.648 -1.098 -3.236", "H 1.409 -2.772 -1.425", "H 1.157 1.898 4.788", "H 0.280 -1.275 2.187", "H -0.037 -3.266 -2.929", "H 1.384 -3.277 -3.542", "H 2.382 0.402 0.903", "H 1.244 1.998 1.274", "H 1.863 0.526 4.732", "H 2.045 1.589 2.526"], "intermediate 1": ["O -0.626 2.062 0.900", "Si -1.498 0.947 1.720", "O -0.551 0.087 2.747", "O -2.604 1.698 2.659", "O -2.208 -0.110 0.715", "Si -1.915 -1.000 -0.642", "F -3.535 -1.299 -0.916", "F -1.630 -2.600 -0.503", "O -1.719 -0.223 -2.079", "Si -0.655 0.740 -2.838", "O -1.377 1.554 -4.061", "O -0.216 1.905 -1.758", "O 0.606 -0.091 -3.436", "O 1.542 -2.772 -0.430", "P 1.108 -1.473 0.293", "O 2.339 -0.536 0.325", "O 0.740 -1.946 1.738", "O -0.059 -0.766 -0.363", "O 0.906 -2.780 -2.924", "O 2.105 1.701 1.444", "O 1.459 1.208 4.114", "H -0.516 1.988 -0.084", "H 0.122 0.547 3.319", "H -3.168 2.380 2.264", "H -1.459 1.120 -4.923", "H 0.192 2.722 -2.084", "H 0.722 -1.045 -3.215", "H 1.323 -2.819 -1.425", "H 1.290 1.972 4.689", "H 0.233 -1.234 2.245", "H 0.065 -3.245 -3.070", "H 1.544 -3.200 -3.525", "H 2.240 0.399 0.804", "H 1.189 1.981 1.219", "H 1.947 0.574 4.663", "H 2.065 1.556 2.416"], "saddle 2": ["O 1.115 -0.709 2.580", "Si 1.985 -1.684 1.580", "O 3.390 -1.985 2.355", "O 1.265 -3.103 1.254", "O 2.235 -0.807 0.239", "Si 1.589 0.053 -0.984", "F 1.311 -0.678 -2.414", "F 3.041 0.630 -1.538", "O -0.160 -0.551 -0.529", "Si -1.112 -1.689 -1.246", "O -2.579 -1.703 -0.531", "O -0.266 -3.071 -1.014", "O -1.478 -1.368 -2.794", "O -0.991 1.322 0.701", "P -0.054 2.378 0.126", "O 1.058 1.613 -0.673", "O -0.741 3.372 -0.829", "O 0.622 3.250 1.201", "O -3.605 0.984 -0.450", "O -2.340 2.307 -2.439", "O 1.840 1.936 2.959", "H 0.824 -1.058 3.436", "H 3.976 -2.678 2.016", "H 0.697 -3.183 0.453", "H -2.673 -2.054 0.369", "H -0.561 -3.911 -1.399", "H -0.753 -1.176 -3.408", "H -0.675 0.261 0.141", "H 1.151 2.721 1.941", "H -1.395 2.941 -1.540", "H -2.871 1.237 0.144", "H -3.484 0.018 -0.541", "H -1.878 1.678 -3.017", "H -2.883 1.748 -1.818", "H 2.801 1.977 2.835", "H 1.597 0.986 2.835"], "the products' complex": ["O 2.822 2.371 -2.711", "Si 2.159 1.384 -1.606", "O 3.199 1.348 -0.374", "O 1.858 -0.060 -2.317", "O 0.715 1.965 -1.060", "Si -0.873 1.983 -1.025", "F -1.449 2.621 -2.364", "F -1.405 2.919 0.136", "O 0.752 -1.535 1.727", "Si 0.989 -0.132 2.547", "O 2.440 0.494 2.089", "O 0.961 -0.546 4.128", "O -0.075 1.014 2.131", "O 0.026 -1.431 -0.737", "P -1.484 -1.057 -0.950", "O -1.549 0.528 -0.858", "O -2.417 -1.643 0.039", "O -1.809 -1.421 -2.417", "O -2.623 0.203 2.195", "O -0.286 -0.366 -4.149", "O -1.314 -3.064 2.175", "H 2.445 2.423 -3.602", "H 2.902 1.057 0.523", "H 1.354 -0.714 -1.785", "H 3.245 0.073 2.429", "H 0.952 0.149 4.802", "H -1.044 0.774 2.152", "H 0.359 -1.463 0.229", "H -2.683 -0.441 1.458", "H -1.808 -2.865 2.986", "H -3.264 0.896 1.977", "H -1.207 -0.987 -3.148", "H 0.548 -0.177 -3.666", "H -0.622 0.500 -4.432", "H 0.013 -2.155 2.027", "H -1.830 -2.645 1.449"], "saddle 3": ["O 1.749 2.430 -2.006", "Si 1.722 1.337 -0.809", "O 2.844 1.723 0.320", "O 1.944 -0.147 -1.464", "O 0.358 1.357 0.072", "Si -1.219 1.000 0.245", "F -1.705 1.804 -1.153", "F -2.277 1.882 1.097", "O -0.821 0.179 1.894", "Si 0.584 0.047 2.756", "O 0.071 -0.252 4.269", "O 1.556 1.338 2.769", "O 1.301 -1.254 2.042", "O 0.270 -2.048 -0.221", "P -1.283 -1.972 -0.511", "O -1.710 -0.467 -0.359", "O -2.108 -2.840 0.365", "O -1.401 -2.309 -2.019", "O -0.434 1.819 -3.570", "O 0.067 -0.896 -3.539", "O -2.659 -1.278 2.508", "H 1.056 2.319 -2.704", "H 3.793 1.658 0.140", "H 1.549 -0.914 -1.002", "H 0.705 -0.311 4.999", "H 2.105 1.536 1.977", "H 2.216 -1.511 2.236", "H 0.605 -1.876 0.710", "H -0.766 2.349 -4.311", "H -2.541 -1.701 3.375", "H -1.085 1.923 -2.847", "H -0.829 -1.718 -2.662", "H 0.875 -0.756 -3.006", "H -0.258 0.026 -3.677", "H -1.703 -0.486 2.266", "H -2.569 -1.994 1.820"], "intermediate 2": ["O 0.589 4.110 -0.143", "Si 1.125 2.602 -0.458", "O 2.586 2.462 0.284", "O 1.155 2.361 -2.055", "O 0.285 1.437 0.307", "Si -1.171 0.845 0.723", "F -1.972 1.302 2.049", "F -2.055 1.858 -0.247", "O -0.165 -0.288 1.955", "Si 1.479 -0.489 2.146", "O 1.903 -1.226 0.736", "O 1.716 -1.424 3.454", "O 2.313 0.854 2.451", "O 0.093 -1.905 -1.026", "P -1.397 -1.973 -0.500", "O -1.748 -0.524 -0.004", "O -1.629 -3.006 0.536", "O -2.254 -2.203 -1.772", "O -2.116 -0.372 -3.537", "O 0.567 -0.033 -3.073", "O -1.590 -2.020 3.051", "H -0.136 4.471 -0.676", "H 3.294 3.104 0.124", "H 0.981 1.454 -2.431", "H 2.827 -1.452 0.545", "H 1.281 -2.288 3.519", "H 2.497 1.488 1.716", "H 0.812 -1.721 -0.347", "H -2.603 0.422 -3.267", "H -1.756 -2.517 2.210", "H -1.160 -0.127 -3.486", "H -2.232 -1.457 -2.490", "H 0.534 -0.735 -2.388", "H 1.177 -0.354 -3.755", "H -0.777 -0.954 2.498", "H -2.456 -1.701 3.353"], "saddle 4": ["O 0.447 4.126 -0.259", "Si 1.012 2.622 -0.531", "O 2.420 2.484 0.300", "O 1.131 2.366 -2.121", "O 0.107 1.467 0.187", "Si -1.363 0.872 0.452", "F -2.183 1.328 1.745", "F -2.231 1.722 -0.636", "O -0.246 -0.239 2.053", "Si 1.369 -0.360 2.331", "O 1.924 -1.130 0.978", "O 1.648 -1.211 3.693", "O 2.117 1.049 2.579", "O 0.302 -1.839 -0.920", "P -1.204 -2.050 -0.503", "O -1.734 -0.626 -0.072", "O -1.416 -3.067 0.550", "O -1.948 -2.384 -1.821", "O -1.907 -0.561 -3.591", "O 0.740 -0.086 -3.075", "O -1.757 -2.066 3.057", "H -0.241 4.487 -0.838", "H 3.145 3.112 0.161", "H 1.034 1.444 -2.488", "H 2.873 -1.289 0.852", "H 1.256 -2.091 3.799", "H 2.300 1.630 1.802", "H 0.960 -1.622 -0.185", "H -2.436 0.205 -3.318", "H -1.773 -2.549 2.195", "H -0.964 -0.268 -3.526", "H -1.968 -1.643 -2.547", "H 0.731 -0.745 -2.347", "H 1.391 -0.407 -3.718", "H -0.860 -0.890 2.537", "H -2.673 -1.794 3.224"]}, "run_times": ["search by a learned potential (OrbMol-v2) plus a model of solvation (36 atoms): 906 s on 32 vCPUs (AMD EPYC).", "convergence of saddles, with the descents to their ends, by B3LYP-D4 in C-PCM water, in PySCF, 4 runs (36 atoms): 1,447 to 2,403 s each on 16 vCPUs (AMD EPYC, Intel Xeon).", "relaxation of the lowest candidates by B3LYP-D4 in C-PCM water, in PySCF, 6 runs (36 atoms): 93 to 1,498 s each on 16 vCPUs (AMD EPYC, Intel Xeon).", "vibrations by B3LYP-D4 in C-PCM water, in PySCF, 20 runs (36 atoms): 975 to 2,099 s each on 32 vCPUs (AMD EPYC, Intel Xeon).", "def2-TZVPD single points in PySCF, in four functionals in SMD water, and in ωB97M-V also in C-PCM and a vacuum, 10 runs (36 atoms): 832 to 1,469 s each on 16 vCPUs (AMD EPYC, Intel Xeon).", "search by a learned potential (OrbMol-v2) plus a model of solvation, 4 runs (17 to 19 atoms): 249 to 428 s each on 16 vCPUs (AMD EPYC, Intel Xeon).", "relaxation of the lowest candidates by B3LYP-D4 in C-PCM water, in PySCF, 2 runs (18 to 19 atoms): 353 to 516 s each on 8 vCPUs (AMD EPYC, Intel Xeon).", "vibrations by B3LYP-D4 in C-PCM water, in PySCF, 4 runs (17 to 19 atoms): 212 to 598 s each on 16 vCPUs (AMD EPYC, Intel Xeon).", "relaxation of the lowest candidates by B3LYP-D4 in C-PCM water, in PySCF, 4 runs (8 to 17 atoms): 57 to 276 s each on 4 vCPUs (AMD EPYC, Intel Xeon).", "def2-TZVPD single points in PySCF, in four functionals in SMD water, and in ωB97M-V also in C-PCM and a vacuum, 6 runs (8 to 19 atoms): 118 to 958 s each on 4 vCPUs (AMD EPYC, Intel Xeon).", "search by a learned potential (OrbMol-v2) plus a model of solvation, 2 runs (8 to 9 atoms): 161 to 208 s each on 4 vCPUs (AMD EPYC).", "vibrations by B3LYP-D4 in C-PCM water, in PySCF, 2 runs (8 to 9 atoms): 62 to 79 s each on 4 vCPUs (AMD EPYC)."]}